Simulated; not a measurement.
{"formula": "YZrPb", "space_group": "P4/nmm", "property": "orbital make-up of the electronic states", "method": {"name": "r²SCAN, with Löwdin's projections of the states", "program": "our DFT code", "known_error": "In our tests on 61 crystals, our DFT code and VASP agreed within 0.05 eV on a centre and 1 point on a share nine times in ten, but another choice of orbitals often changes a share by 10 to 60% of itself, and typically moves a centre by 0.1 eV, or by 0.3 for an early metal's d and 0.7 for a metal's p."}, "notes": ["Our DFT code projects the states on free atoms' orbitals, made orthogonal by Löwdin's method, and our own script averages over energy, so counts and shares are approximate.", "A shell's centre is the mean energy of the middle 80% of its filled states, over all its element's atoms, and its marks are the means around their 10% and 90% points. Its count includes its share of the bonds, so a formally empty shell has one too.", "Energies are from the Fermi level, and states are counted down to −17 eV. A shell may have gaps between its marks, so its centre is a mean and needn't be a level. Weight in a distant band can pull a mark far out, and the centre too.", "Densities of states are of both spins, and are converged to about 5%, except beside narrow peaks and in dips. Those at the Fermi level are averaged over about 0.1 eV, so beside a steep edge they take in its tail.", "The rest of the states lies in shells that aren't named, such as most elements' outer s, or in no orbital, as between the atoms. Most metals' empty p shells aren't projected on, so their neighbours' counts and shares take in part of that weight.", "The d shell of Y is wide enough to take in part of the neighbours' states, so its weight in the filled states and at the Fermi level can be too high.", "These states are calculated without spin–orbit coupling, which would split Pb 6p."], "caution": "The crystal's structure or ground state is in some doubt; see the notes after the results.", "structure": {"origin_choice": 2, "cell": {"a": 4.404, "c": 8.327}, "sites": [["Y", "2c", 0.25, 0.25, 0.3372], ["Zr", "2a", 0.75, 0.25, 0], ["Pb", "2c", 0.25, 0.25, 0.7281]], "relaxed_in": "r²SCAN", "starting_structure": "a calculated one from the Open Quantum Materials Database"}, "values": {"filled_shells": {"Y 4d": {"electrons_per_atom": 1.9, "centre_eV": -1.81, "lower_mark_eV": -6.4, "upper_mark_eV": -0.5}, "Zr 4d": {"electrons_per_atom": 3.1, "centre_eV": -1.28, "lower_mark_eV": -3.6, "upper_mark_eV": -0.3}, "Pb 6s": {"electrons_per_atom": 1.4, "centre_eV": -9.05, "lower_mark_eV": -9.5, "upper_mark_eV": -7.8}, "Pb 6p": {"electrons_per_atom": 3.2, "centre_eV": -2.27, "lower_mark_eV": -3.7, "upper_mark_eV": -0.9}}, "states_at_the_fermi_level_per_eV_per_atom": 0.6, "mean_states_per_eV_per_atom_in_ranges_from_the_fermi_level": {"−1.5 to 0 eV": 0.79, "−0.3 to 0 eV": 0.53, "0 to 0.3 eV": 0.78, "0 to 1.5 eV": 0.75}, "shares_at_the_fermi_level_percent": {"Zr 4d": 47, "Y 4d": 40, "Pb 6p": 8, "the rest": 5}, "states_at_the_fermi_level_per_eV_per_atom_of_its_element": {"Y 4d": 0.72, "Zr 4d": 0.84, "Pb 6s": 0.004, "Pb 6p": 0.15}}, "ground_state": {"method": "r²SCAN", "program": "our DFT code", "energy_above_hull_meV_per_atom": 0, "magnetic_order": "antiferromagnetic", "kind_of_order_is_decided_in_this_method": false}, "notes_on_the_results": {"notes": ["Within 1.5 eV of the Fermi level the density of states, per eV and atom and averaged over about 0.1 eV, is highest (1.97) at −0.85 eV. It stays above half of that from −1.03 to −0.68 eV. Within 1.5 eV of the Fermi level it is lowest (0.28) at −1.30 eV.", "The remaining notes are on the crystal's structure and ground state.", "The magnetic order is undecided, since the lowest states are too close to rank with confidence. Only some starts reach its moments, and DFT often gives such a metal moments that the real one lacks, so this one's may not be real.", "In its magnetic order, a distortion strains the crystal by up to 0.3%, which is averaged out in the structure that is given."]}, "run_times": {"this_property": ["Our DFT code, r²SCAN single point with density of states (12 atoms, 200 k-points, 1,080-point k-mesh for the density of states, spin-polarised): 1.9 min on 16 vCPUs (Intel Xeon)."]}}